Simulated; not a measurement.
{"formula": "NiPdF6", "space_group": "R-3", "property": "relaxed structure and formation energy", "method": {"name": "r²SCAN+U (U = 2.4 eV on Ni)", "program": "dft", "known_error": "On oxides and halides with a U in our tests, it missed measured formation enthalpies by 0.03 eV per atom and volumes by 1% on average. Its competing phases and elements may have used any of our builds. Put on one zero, their energies agreed within 0.13 meV per atom in nine of ten, but about one magnetic run in fifty ended in another state."}, "notes": ["A learned potential took the relaxation's first steps, and DFT finished it. No distortion of lower symmetry was looked for, except any that an order of spins or orbitals brings, so the crystal may be unstable against one.", "The hull is built from a list of measured and predicted phases of these elements, in the same method. Most of those were relaxed by a learned potential and then loosely by DFT, which in a few left the potential's cell as it was.", "The energies of the metals with a U, and of O₂, F₂ and Cl₂, each have a shift that is fitted to measured formation enthalpies.", "In our tests on fluorides of Cr and Co, the method favoured the metal's higher valence by about 0.2 eV per metal atom, which bears on the energy above the hull.", "The formation energy is relative to Ni's fitted energy, fcc Pd (ferromagnetic in r²SCAN, unlike the real metal; the moments lower that metal by about 10 meV per Pd atom) and F₂'s fitted energy.", "Our list of phases has no other structure of this formula, so none was compared.", "In our tests on five chlorides and bromides, the gap in r²SCAN with a U was up to 1.5 eV too narrow. We have tested no fluoride, whose gap may be several eV too narrow.", "r²SCAN+U can choose the wrong magnetic order, or give one to a crystal that really has none."], "structure": {"cell": {"a": 4.897, "c": 13.543}, "sites": [["Ni", "3a", 0, 0, 0], ["Pd", "3b", 0, 0, 0.5], ["F", "18f", -0.0077, 0.3449, 0.751]], "relaxed_in": "r²SCAN+U (U = 2.4 eV on Ni)", "before_relaxation": {"source": "a calculated one from the Materials Cloud three-dimensional crystals database, as copied in the data set Massive Atomic Diversity", "space_group": "R-3", "cell": {"a": 4.909, "c": 13.445}, "sites": [["Ni", "3a", 0, 0, 0], ["Pd", "3b", 0, 0, 0.5], ["F", "18f", 0.0026, 0.357, 0.749]]}}, "values": {"formation_energy_eV_per_atom": -1.802, "energy_above_hull_meV_per_atom": 0, "band_gap_eV": 2.14, "gap_is_direct": true, "least_direct_gap_eV": 2.14, "density_g_per_cm3": 4.94, "volume_Å3_per_atom": 11.72, "magnetic_order": "ferromagnetic", "kind_of_order_is_decided_in_this_method": true, "net_moment_μB_per_formula_unit": 2.0, "dimensions_of_bonding": 3, "is_polar": false, "nearest_neighbours_Å": {"Pd–F": 1.92, "Ni–F": 1.99}, "neighbours": {"Ni": "6 F at 1.99 Å [NiF₆ octahedron]", "Pd": "6 F at 1.92 Å [PdF₆ octahedron]", "F": "1 Pd at 1.92 Å and 1 Ni at 1.99 Å (Pd–F–Ni 135°)"}, "shortest_distances_of_other_pairs_Å": {"Ni–Pd": 3.62}, "lowest_mixture_of_other_formulas": [{"formula": "PdF4", "space_group": "I4_1md", "share_of_atoms": 0.625, "formation_energy_eV_per_atom": -1.379, "structure_is_from": "the Materials Project"}, {"formula": "NiF2", "space_group": "P4_2/mnm", "share_of_atoms": 0.375, "formation_energy_eV_per_atom": -2.309, "structure_is_from": "the Materials Project"}], "energy_above_that_mixture_meV_per_atom": -74}, "measured": ["Measured: saturation moment per atom 0.177 μB (LiSbF6 type, 4.2 K, magnetization vs 1/H)."], "notes_on_the_results": {"notes": ["Through its 6 F, Ni shares corners with 6 Pd. Through its 6 F, Pd shares corners with 6 Ni.", "The relaxed crystal is itself among the listed phases, one built by analogy with a form of NiPtF₆.", "Occupations of the d shells' natural orbitals, out of 1 for each spin, with U = 2.4 eV on Ni: Ni, majority 1.00 × 3, 0.98 × 2 and minority 1.00, 0.99 × 2, 0.10 × 2.", "The band gap is direct, at the zone-boundary point k = (0, 0.5, 1). Both edges of the gap belong to the majority spin. The conduction bands are as low at a point near k = (0.05, 0.35, 0.94), to within 0.01 eV. Here k is in the reciprocal axes of the conventional cell."]}, "run_times": {"relaxation_and_ground_state": ["r²SCAN+U single point, 8 runs: from 5 s (8 atoms, 100 k-points, light settings) to 22 s (8 atoms, 8×8×8 k-mesh, spin-polarised) on 4 vCPUs (AMD EPYC), summing to 92 s.", "r²SCAN+U single point, 5 runs (spin-polarised): from 6 s (16 atoms, 64 k-points, light settings) to 54 s (32 atoms, 128 k-points) on 16 vCPUs (AMD EPYC), summing to 1.8 min.", "r²SCAN+U relaxation (8 atoms, 98 k-points, spin-polarised, 7 steps): 17 s on 4 vCPUs (AMD EPYC).", "r²SCAN+U single point with band energies, 3 runs (8 atoms, 8×8×8 k-mesh, spin-polarised): from 7 s (bands at 48 k-points) to 9 s (bands at 38 k-points) on 16 vCPUs (AMD EPYC), summing to 25 s.", "Together these used 42 vCPU-minutes."]}}